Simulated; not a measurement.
{"material": "HfO2 with Ce on 6.25% of the cation sites, as a (001) film at +1% biaxial strain", "wanted": "its permittivity, stiffness and piezoelectric constants", "series": ["Fluorite oxides with 2 Ce on cation sites, in a cell of 32 formula units, as a (001) film at +1% strain: the host changes", "HfO2 with 2 X on cation sites, in a cell of 32 formula units, as a (001) film at +1% strain: the element X changes", "HfO2 with 2 Ce on cation sites, in a cell of 32 formula units, as a (001) film: the strain changes"], "method": "Plane-wave PAW DFT in our DFT code, at 0 K, in a neutral periodic cell of 32 formula units, Hf30Ce2O64, with a smooth cutoff centred at 570 eV (510 in HSE06). Structures were searched with the learned potential PET-MAD, and relaxed on the forces of r²SCAN+rVV10. The cations are in one fixed quasi-random arrangement. The search for the tetragonal phase leans against forms in which Hf and Zr lose their eighth bond, so such a form can lie lower. The film is a bulk cell with no surfaces, whose plane is held at this strain from the same composition's stress-free polar phase (positive is tensile). It can stretch and shear out of that plane. The other phases are clamped to that plane, each in the lowest of the orientations that fit it best. One that wasn't found may last in an orientation that fits less well. Values in r²SCAN, PBEsol and LDA are each relaxed again in that functional, on its own lattice. Gaps are between the last filled and the first empty level on four k-points that include Γ, after a search for lower electronic states, and HSE06's are on the r²SCAN+rVV10 structures. Optical permittivities and Born charges are by perturbation theory, on k-points that our DFT code refines. The ions' harmonic response, the stiffness and the Berry phases are by finite differences on the k-point (¼, ¼, ¼).", "definitions": "Permittivities are relative and at fixed strain, stiffnesses are at fixed field, and piezoelectric constants are the proper ones. All are those of one domain, with no part from moving walls, hopping defects or a change of phase. Axes 1, 2 and 3 are x, y and z, which lie along or near each cell's a, b and c. In the polar phase a is the long axis, and c points along the polarisation as counted from the fluorite structure. The tetragonal phase has a cell like the fluorite's, and its fourfold axis is that of its largest shift, which is usually a. d33f is along the normal of the film, with the plane across it clamped. A mean is a third of the trace. Stiffnesses are the slopes of the stress in the strained state, and C13 is that of σ3. The effective polar frequency is that at which one vibration with all the Born charges' strength would give the ions' part of the permittivity. The shifts are means along axis 3, for a field or a strain along it, and linearity is tested only there. Coordinations are Hoppe's effective ones.", "known_errors": ["Mean errors of r²SCAN+rVV10 against measurements at room temperature, with marks that were set beforehand: monoclinic and polar fluorites' static permittivity, 17% on 4 values (mark 25%); bulk yttria-stabilised zirconia's static permittivity, 21% on 4 values (mark 20%) and 44% on 1 change with doping, which misses; doped tetragonal and cubic films' static permittivity, 41% on 6 values (mark 25%), which misses; yttria-stabilised zirconia's optical permittivity, 9% on 1 value (mark 10%).", "For HfO2 and its alloys alone, the sizes were off by these amounts: static permittivity −31 to +145% (8 values).", "For ZrO2 and its alloys alone, the sizes were off by these amounts: static permittivity −11 to +27% (6 values); optical permittivity +9% (1 value).", "Laboratories differ by up to about half on these permittivities. Stiffnesses, piezoelectric constants, strained films and uncompensated vacancies weren't checked against measurements.", "Against denser k-meshes, in one or two doped cells, the semilocal permittivities, stiffnesses and e33 moved by 0.2% at most, and the shears' e by under 2%, but the one k-point splits tetragonal HfO2's two equal principal values by up to 6%.", "In 16 polar cells VASP, along our DFT code's patterns of shifts, differed on average by 2.9% in the ions' part of ε33, 3.7% in e33 and 0.6% in C33.", "In 3 doped hafnias, the standard deviation between two or three quasi-random arrangements was 0 to 2% in the monoclinic phase's mean static permittivity, 1 to 5% in the polar one's, 18 to 39% in the tetragonal one's and 7 to 43% in e33.", "In 5 doped zirconias, the standard deviation between two or three quasi-random arrangements was 0 to 1% in the monoclinic phase's mean static permittivity, 1 to 10% in the polar one's, 2 to 7% in the tetragonal one's and 3 to 32% in e33."], "phases": {"polar orthorhombic (Pca2₁)": {"mean_static_permittivity": {"r²SCAN+rVV10": 23.2, "r²SCAN": 24.1, "PBEsol": 24.7, "LDA": 23.3}, "static_permittivity_normal_to_the_film": {"r²SCAN+rVV10": 23.6, "r²SCAN": 24.6, "PBEsol": 24.7, "LDA": 23.2}, "static_permittivity_11_22_33": {"r²SCAN+rVV10": [20.4, 25.5, 23.6], "r²SCAN": [20.9, 26.8, 24.6], "PBEsol": [21.8, 27.6, 24.7], "LDA": [20.8, 25.9, 23.2]}, "mean_optical_permittivity": {"r²SCAN+rVV10": 4.88, "r²SCAN": 4.85, "PBEsol": 5.32, "LDA": 5.34}, "e33_C_per_m2": {"r²SCAN+rVV10": -1.78, "r²SCAN": -1.69, "PBEsol": -1.71, "LDA": -1.82}, "e31_C_per_m2": {"r²SCAN+rVV10": -2.09, "r²SCAN": -2.49, "PBEsol": -2.02, "LDA": -1.62}, "e32_C_per_m2": {"r²SCAN+rVV10": -1.57, "r²SCAN": -1.63, "PBEsol": -1.52, "LDA": -1.44}, "e15_C_per_m2": {"r²SCAN+rVV10": -0.34, "r²SCAN": -0.43, "PBEsol": -0.34, "LDA": -0.24}, "e24_C_per_m2": {"r²SCAN+rVV10": 0.55, "r²SCAN": 0.53, "PBEsol": 0.59, "LDA": 0.64}, "d33f_pm_per_V": {"r²SCAN+rVV10": -4.75, "r²SCAN": -4.48, "PBEsol": -4.74, "LDA": -4.89}, "C11_C22_C33_GPa": {"r²SCAN+rVV10": [342, 396, 378], "r²SCAN": [306, 392, 381], "PBEsol": [328, 379, 363], "LDA": [374, 400, 375]}, "C23_C13_C12_GPa": {"r²SCAN+rVV10": [126, 101, 126], "r²SCAN": [124, 89, 111], "PBEsol": [123, 101, 123], "LDA": [133, 120, 145]}, "C44_C55_C66_GPa": {"r²SCAN+rVV10": [93, 85, 123], "r²SCAN": [91, 77, 116], "PBEsol": [86, 79, 115], "LDA": [91, 89, 126]}, "gap_eV": {"r²SCAN+rVV10": 2.33, "r²SCAN": 2.28, "PBEsol": 2.04, "LDA": 2.1, "HSE06": 3.94}, "lattice_constants_A": {"r²SCAN+rVV10": [5.304, 5.097, 5.042], "r²SCAN": [5.321, 5.109, 5.059], "PBEsol": [5.3, 5.096, 5.038], "LDA": [5.252, 5.056, 4.992]}, "what_explains_them_in_r²SCAN+rVV10": {"angles_deg": [89.7, 90.0, 90.0], "volume_per_cation_site_A3": 34.07, "density_g_per_cm3": 10.142, "by_element": {"Ce": {"coordination": 6.7, "bond_A": 2.27, "bader_charge_e": 2.42, "mean_born_charge_e": 5.45, "shift_against_O_pm_per_MV_per_cm": 1.0, "shift_against_O_pm_per_percent_of_strain": -1.83}, "Hf": {"coordination": 6.7, "bond_A": 2.141, "bader_charge_e": 2.73, "mean_born_charge_e": 5.23, "shift_against_O_pm_per_MV_per_cm": 0.76, "shift_against_O_pm_per_percent_of_strain": -1.19}, "O": {"coordination": 3.4, "bond_A": 2.146, "bader_charge_e": -1.36, "mean_born_charge_e": -2.62}}, "mean_stress_in_the_plane_GPa": 4.5, "anions'_mean_polar_shift_A": 0.271, "effective_polar_frequency_per_cm": 292, "ions'_part_of_the_permittivity_33": {"linear": 18.8, "between fields of ±1 MV/cm": 18.9}, "with_the_ions_clamped": {"e33_C_per_m2": 0.6, "C33_GPa": 435}, "ions'_part_of_e33_C_per_m2": {"linear": -2.39, "between strains of ±0.5%": -2.39}}}, "tetragonal (P4₂/nmc)": {"not_found": "It relaxed to a structure nearer to the monoclinic phase. It ended 0.06 Å rms from the pure monoclinic phase, with 0 atoms over 0.7 Å from its sites, and 6% of the way to the tetragonal phase."}, "monoclinic (P2₁/c)": {"orientation": "It has its long axis (when stress-free) along the film's normal and its twofold axis in the film's plane.", "mean_static_permittivity": {"r²SCAN+rVV10": 18.8, "r²SCAN": 19.3, "PBEsol": 19.8, "LDA": 18.9}, "static_permittivity_normal_to_the_film": {"r²SCAN+rVV10": 15.8, "r²SCAN": 16.2, "PBEsol": 16.5, "LDA": 15.7}, "static_permittivity's_principal_values": {"r²SCAN+rVV10": [15.5, 20.1, 20.9], "r²SCAN": [15.9, 20.8, 21.2], "PBEsol": [16.3, 21.1, 22.0], "LDA": [15.4, 20.0, 21.2]}, "mean_optical_permittivity": {"r²SCAN+rVV10": 4.74, "r²SCAN": 4.71, "PBEsol": 5.14, "LDA": 5.17}, "gap_eV": {"r²SCAN+rVV10": 2.48, "r²SCAN": 2.42, "PBEsol": 2.19, "LDA": 2.26, "HSE06": 4.09}, "lattice_constants_A": {"r²SCAN+rVV10": [5.304, 5.097, 5.227], "r²SCAN": [5.321, 5.109, 5.26], "PBEsol": [5.3, 5.096, 5.243], "LDA": [5.252, 5.056, 5.189]}, "what_explains_them_in_r²SCAN+rVV10": {"angles_deg": [98.9, 90.0, 90.0], "volume_per_cation_site_A3": 34.9, "density_g_per_cm3": 9.9, "by_element": {"Ce": {"coordination": 6.7, "bond_A": 2.255, "bader_charge_e": 2.41, "mean_born_charge_e": 5.46, "shift_against_O_pm_per_MV_per_cm": 0.61}, "Hf": {"coordination": 6.8, "bond_A": 2.137, "bader_charge_e": 2.72, "mean_born_charge_e": 5.16, "shift_against_O_pm_per_MV_per_cm": 0.44}, "O": {"coordination": 3.4, "bond_A": 2.143, "bader_charge_e": -1.35, "mean_born_charge_e": -2.59}}, "mean_stress_in_the_plane_GPa": 3.4, "effective_polar_frequency_per_cm": 329, "ions'_part_of_the_permittivity_33": {"linear": 11.3, "between fields of ±1 MV/cm": 11.3}}}}, "changes": {"from": "HfO2 with Ce on 6.25% of the cation sites, as a (001) film at 0% biaxial strain", "the polar phase's static permittivity normal to the film": {"r²SCAN+rVV10": 0.7, "r²SCAN": 1.0, "PBEsol": 0.8, "LDA": 0.6, "methods_agree_on_the_sign": "yes"}, "the polar phase's e33, in C/m²": {"r²SCAN+rVV10": -0.3, "r²SCAN": -0.34, "PBEsol": -0.3, "LDA": -0.27, "methods_agree_on_the_sign": "yes"}, "the polar phase's d33 with its plane clamped, in pm/V": {"r²SCAN+rVV10": -0.98, "r²SCAN": -1.08, "PBEsol": -1.01, "LDA": -0.91, "methods_agree_on_the_sign": "yes"}, "the monoclinic phase's static permittivity normal to the film, with its long axis (when stress-free) along the film's normal and its twofold axis in the film's plane": {"r²SCAN+rVV10": 0.3, "r²SCAN": 0.3, "PBEsol": 0.3, "LDA": 0.3, "methods_agree_on_the_sign": "yes"}}, "r²SCAN+rVV10_structure_of_the_polar_phase": {"cell_A": [[10.608, 0.0, 0.0], [0.0, 10.193, 0.0], [-0.002, 0.051, 10.083]], "fractional_positions": {"Ce": "0.9900 0.9992 0.9952; 0.7596 0.4977 0.7466", "Hf": "0.9844 0.9909 0.5001; 0.0184 0.7561 0.7472; 0.0175 0.7567 0.2488; 0.9856 0.4904 0.0024; 0.9860 0.4913 0.4965; 0.0167 0.2610 0.7487; 0.0154 0.2609 0.2545; 0.7625 0.9908 0.7467; 0.7660 0.9909 0.2521; 0.7341 0.7617 0.0055; 0.7336 0.7601 0.4975; 0.7661 0.4921 0.2488; 0.7316 0.2590 0.9997; 0.7327 0.2537 0.4967; 0.4833 0.9927 0.0019; 0.4827 0.9899 0.5000; 0.5146 0.7604 0.7532; 0.5158 0.7576 0.2498; 0.4837 0.4922 0.0017; 0.4838 0.4895 0.5004; 0.5134 0.2538 0.7497; 0.5158 0.2576 0.2500; 0.2660 0.9901 0.7506; 0.2667 0.9917 0.2513; 0.2365 0.7543 0.9998; 0.2341 0.7570 0.4998; 0.2670 0.4907 0.7496; 0.2672 0.4920 0.2524; 0.2352 0.2620 0.0026; 0.2341 0.2560 0.5003", "O": "0.8616 0.8549 0.8721; 0.8852 0.8545 0.6245; 0.8658 0.8566 0.3763; 0.8795 0.8507 0.1299; 0.9394 0.5924 0.8238; 0.8242 0.5940 0.5558; 0.9365 0.5873 0.3143; 0.8156 0.5887 0.0664; 0.8720 0.3480 0.8795; 0.8873 0.3532 0.6201; 0.8640 0.3564 0.3750; 0.8851 0.3584 0.1280; 0.9271 0.0915 0.8022; 0.8132 0.0851 0.5622; 0.9339 0.0903 0.3187; 0.8110 0.0947 0.0757; 0.6132 0.8986 0.8766; 0.6327 0.8894 0.6252; 0.6141 0.8919 0.3763; 0.6338 0.8955 0.1274; 0.6791 0.6708 0.8289; 0.5744 0.6498 0.5799; 0.6841 0.6602 0.3196; 0.5670 0.6590 0.0733; 0.6067 0.3853 0.8788; 0.6282 0.3824 0.6195; 0.6147 0.3929 0.3733; 0.6351 0.3935 0.1251; 0.6818 0.1585 0.8202; 0.5665 0.1525 0.5723; 0.6812 0.1582 0.3203; 0.5640 0.1601 0.0714; 0.3666 0.8555 0.8758; 0.3846 0.8549 0.6251; 0.3643 0.8557 0.3753; 0.3874 0.8571 0.1255; 0.4348 0.5897 0.8226; 0.3195 0.5902 0.5706; 0.4342 0.5910 0.3228; 0.3189 0.5902 0.0735; 0.3628 0.3560 0.8749; 0.3839 0.3544 0.6251; 0.3653 0.3556 0.3756; 0.3850 0.3567 0.1259; 0.4289 0.0901 0.8222; 0.3168 0.0898 0.5729; 0.4328 0.0902 0.3220; 0.3144 0.0909 0.0722; 0.1223 0.8841 0.8695; 0.1356 0.8927 0.6232; 0.1142 0.8920 0.3751; 0.1429 0.8854 0.1289; 0.1863 0.6558 0.8201; 0.0696 0.6568 0.5711; 0.1835 0.6571 0.3230; 0.0676 0.6598 0.0695; 0.1171 0.3929 0.8762; 0.1361 0.3915 0.6259; 0.1168 0.3924 0.3766; 0.1365 0.3991 0.1273; 0.1753 0.1510 0.8299; 0.0675 0.1585 0.5696; 0.1833 0.1582 0.3226; 0.0691 0.1732 0.0781"}}, "run_times": ["one phase's search with PET-MAD, and its r²SCAN+rVV10 relaxations in our DFT code, 6 runs (96 atoms): 307 to 519 s each on 4 vCPUs (AMD EPYC).", "one phase's r²SCAN+rVV10 relaxations in our DFT code as a clamped film, with starts and steps from PET-MAD, 3 runs (96 atoms): 177 to 402 s each on 8 vCPUs (AMD EPYC).", "r²SCAN+rVV10 relaxations and responses to fields and strains, for 2 phases, in our DFT code (96 atoms): 2,557 s on 16 vCPUs (AMD EPYC).", "the phases relaxed again in r²SCAN, in our DFT code, with steps from PET-MAD (96 atoms): 166 s on 8 vCPUs (AMD EPYC).", "r²SCAN relaxations and responses to fields and strains, for 2 phases, in our DFT code (96 atoms): 2,117 s on 16 vCPUs (AMD EPYC).", "the phases relaxed again in PBEsol, in our DFT code, with steps from PET-MAD (96 atoms): 165 s on 8 vCPUs (AMD EPYC).", "PBEsol relaxations and responses to fields and strains, for 2 phases, in our DFT code (96 atoms): 1,221 s on 16 vCPUs (AMD EPYC).", "the phases relaxed again in LDA, in our DFT code, with steps from PET-MAD (96 atoms): 205 s on 8 vCPUs (AMD EPYC).", "LDA relaxations and responses to fields and strains, for 2 phases, in our DFT code (96 atoms): 1,015 s on 16 vCPUs (AMD EPYC).", "HSE06 single points in our DFT code, with a search for lower electronic states (96 atoms): 30 s on one H200."]}